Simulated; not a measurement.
{"reaction": "Al(NMe2)3 + NH3 → Al(NH2)(NMe2)2 + HNMe2", "what": "Exchange of NMe2 in tris(dimethylamido)aluminium with NH3, in the gas", "ligands": {"NMe2": "dimethylamido", "NH2": "amido"}, "about": "Each species is calculated as one uncharged molecule in vacuum, in its lowest form found, whatever its form in a real solid, liquid or vapour. Molecules are chosen to fill series, and some have never been made.", "series": ["Exchange of NMe2 in M(NMe2)3 with NH3, in the gas", "Exchange of X in AlX3 with NH3, in the gas", "Exchange of NMe2 in Al(NMe2)3 with a co-reactant, in the gas"], "method": {"program": "The DFT code, in Gaussian basis sets, with all electrons and scalar relativity (X2C).", "structures": "Shapes, conformers and spins were searched with the learned potential OrbMol-v2. The lowest few of each spin were then relaxed in PBE0-D3(BJ), which also gave the harmonic vibrations. That used x2c-TZVPPall on C and H, and the energies' basis on other atoms.", "energies": "Single points on those structures, each with a search for lower electronic states, in x2c-TZVPPall (quadruple zeta from K on) with added diffuse functions, and with no counterpoise correction. Open shells are unrestricted, and so is a singlet where that lowers it. Each species has the spin that is lowest in ωB97M-V, which is the main method. ωB97M(2) is a double hybrid.", "CCSD(T)": "On restricted Hartree–Fock orbitals, in x2c-TZVPPall, plus MP2's change on going to x2c-QZVPPall with added diffuse functions. Hf to Hg instead have cc-pwCVTZ-PP and cc-pwCVQZ-PP, with core potentials. The valence is correlated, with any shells just under it, and the rest is frozen. It isn't extrapolated to a complete basis.", "thermal_terms": "An ideal gas at 1 bar, of rigid rotors with PBE0-D3(BJ)'s unscaled harmonic vibrations. The entropy of modes under about 100 cm⁻¹ is damped by Grimme's formula. Only one conformer counts, so entropies and free energies of floppy molecules are rough. All the methods share these terms, and the spin–orbit shift.", "charges_and_bond_orders": "Intrinsic charges and spin populations come from the DFT code's own form of intrinsic atomic orbitals, and bond orders are Wiberg–Mayer indices in similar orbitals.", "spin_orbit_coupling": "Only degenerate radicals' first-order lowering is counted, from their PBE0 orbitals, or for a free atom from the DFT code's built-in PBE atom."}, "check_against_measurements": "This reaction counts as unchecked, as the check had too few cases like it. On 30 measured exchange enthalpies (nearly all the mean, per ligand, of replacing all of a centre's halides, methyls or hydrides with HF or water), ωB97M-V is off by a mean of 5 kJ/mol (11%), and passes the marks that were set beforehand.", "check_of_the_search": "Of 139 random reactions that were searched again, with 2.5 times the effort and other random starts, 0 of 263 species and 2 of 32 saddles came out over 4 kJ/mol lower. The largest fall in a barrier was 41 kJ/mol (13%). The reaction enthalpies moved by a mean of 0.1 kJ/mol (0.04%). That leaves out 1 whose repeat hadn't ended.", "products_less_reactants": {"enthalpy_at_298_K_kJ_per_mol": {"ωB97M-V": -2.2, "PBE0-D3(BJ)": -1.6, "r²SCAN-D4": -1.7, "ωB97M(2)": -1.7, "CCSD(T)": -1.2}, "agreement": "The 5 values leave its sign open, as at least one is within 4 kJ/mol of zero. They span 1 kJ/mol.", "its_parts_kJ_per_mol": {"ωB97M-V electronic energy": -2.7, "spin–orbit shift": 0.0, "PBE0-D3(BJ) zero-point energy": 3.2, "heating to 298 K": -2.6}, "PBE0-D3(BJ)_entropy_at_298_K_J_per_mol_K": 38, "ωB97M-V_Gibbs_energy_at_1_bar_kJ_per_mol": {"298 K": -14, "500 K": -22, "700 K": -31}, "D3(BJ)_dispersion's_part_of_PBE0's_value_kJ_per_mol": 8.0}, "barrier": {"path": "One step, in the reactant's spin, in which one molecule of the co-reactant binds to the centre, and passes a hydrogen to the leaving ligand's donor atom. No other mechanism was searched, and one may be faster. Any complex of the two reactants isn't calculated here. Where a Lewis acid meets a base such as NH3 or H2O, the barrier from their complex can be higher by 100 kJ/mol or more.", "search": "It's the lowest found in 32 tries with the learned potential OrbMol-v2, refined in PBE0-D3(BJ). Only the potential's own saddle, which lies close by, was followed downhill to both sides.", "check_against_measurements": "This kind of step is unchecked, as the check had no such case. A check on 9 measured activation energies (of β-hydride elimination from alkyls of B, Al and Ga, and of the decay of SiH4, Si2H6 and GeH4) missed its marks, as only 5 gave a saddle in PBE0. With ωB97M-V added for such saddles, 9 of the same cases give one, and ωB97M-V is off by a mean of 10 kJ/mol (6.3%), and most on Si2H6, whose saddle lies under its products. Its changes between like molecules are 83% off, and too few are clear for a verdict.", "notes": ["The saddle lies below the separate reactants, which first bind to each other.", "In enthalpy the saddle lies below the separate products, so parting those takes more than this barrier."], "from_the_separate_reactants_to_the_saddle_without_tunnelling": {"enthalpy_at_298_K_kJ_per_mol": {"ωB97M-V": -24.2, "PBE0-D3(BJ)": -38.0, "r²SCAN-D4": -39.2, "ωB97M(2)": -21.5, "CCSD(T)": -22.4}, "agreement": "The 5 values agree on its sign. They span 18 kJ/mol, or 73% of ωB97M-V's.", "its_parts_kJ_per_mol": {"ωB97M-V electronic energy": -16.1, "spin–orbit shift": 0.0, "PBE0-D3(BJ) zero-point energy": -3.7, "heating to 298 K": -4.3}, "PBE0-D3(BJ)_entropy_at_298_K_J_per_mol_K": -140, "ωB97M-V_Gibbs_energy_at_1_bar_kJ_per_mol": {"298 K": 18, "500 K": 47, "700 K": 76}, "D3(BJ)_dispersion's_part_of_PBE0's_value_kJ_per_mol": -14.0}, "saddle_in_PBE0-D3(BJ)": {"imaginary_wavenumber_cm⁻¹": 1303, "breaking": [{"bond": "N–H", "length_Å": 1.271, "order": 0.47}, {"bond": "Al–N", "length_Å": 1.943, "order": 0.49}], "forming": [{"bond": "N–H", "length_Å": 1.366, "order": 0.37}, {"bond": "Al–N", "length_Å": 1.948, "order": 0.49}], "moving_hydrogen's_intrinsic_charge_e": 0.31, "centre's_intrinsic_charge_e": 1.21, "atoms_Å": "Al 0.000 0.000 0.000; C 2.024 2.051 0.131; N 1.293 0.991 0.761; C 1.755 0.737 2.099; H 1.658 2.243 -0.882; H 1.944 2.998 0.688; H 3.101 1.829 0.044; H 2.810 0.421 2.127; H 1.161 -0.053 2.566; H 1.674 1.631 2.738; C -0.858 -2.356 1.386; N -1.092 -0.983 1.034; C -2.109 -0.381 1.852; H -0.064 -2.789 0.773; H -1.756 -2.978 1.246; H -0.555 -2.474 2.440; H -1.852 -0.390 2.924; H -2.272 0.663 1.569; H -3.075 -0.901 1.754; C -0.160 -2.147 -2.026; N 0.523 -0.936 -1.621; C 1.901 -0.922 -2.064; H 0.311 -3.045 -1.606; H -0.159 -2.260 -3.118; H -1.196 -2.129 -1.682; H 2.386 0.012 -1.777; H 2.479 -1.742 -1.618; H 1.971 -1.025 -3.154; N -0.940 1.046 -1.348; H -0.244 0.153 -1.927; H -1.937 0.926 -1.460; H -0.708 2.011 -1.534"}}, "rates": {"method": "Transition-state theory for this one path, with no tunnelling or recrossing, for a free precursor molecule in 100 Pa of the co-reactant. It's capped where the step or its reverse would outrun the collisions of hard spheres 5 Å across. Where the two bind by over about 90 kJ/mol, most of the precursor can be held as their complex, and reacts more slowly than this. It's the forward rate alone, in the high-pressure limit, so a small molecule at a reactor's pressure can be far slower, and a surface far faster. The rates aren't checked against measurements, and an error of 10 kJ/mol changes one 8-fold at 300 °C. The methods share their entropies, whose error can be tenfold too, and isn't in the spread.", "200 °C": {"log10_of_the_rate_per_s": {"ωB97M-V": 5.2, "PBE0-D3(BJ)": 6.7, "r²SCAN-D4": 6.9, "ωB97M(2)": 4.9, "CCSD(T)": 5.0}, "spread_across_methods_in_powers_of_ten": 1.9, "in_ωB97M-V": {"set_by": "the saddle", "ΔH_kJ_per_mol": -24, "log10_of_the_prefactor_of_exp(−ΔH/RT)_per_s": 2.6}}, "300 °C": {"log10_of_the_rate_per_s": {"ωB97M-V": 4.8, "PBE0-D3(BJ)": 6.1, "r²SCAN-D4": 6.2, "ωB97M(2)": 4.6, "CCSD(T)": 4.6}, "spread_across_methods_in_powers_of_ten": 1.6, "in_ωB97M-V": {"set_by": "the saddle", "ΔH_kJ_per_mol": -23, "log10_of_the_prefactor_of_exp(−ΔH/RT)_per_s": 2.7}}, "400 °C": {"log10_of_the_rate_per_s": {"ωB97M-V": 4.5, "PBE0-D3(BJ)": 5.6, "r²SCAN-D4": 5.7, "ωB97M(2)": 4.3, "CCSD(T)": 4.4}, "spread_across_methods_in_powers_of_ten": 1.4, "in_ωB97M-V": {"set_by": "the saddle", "ΔH_kJ_per_mol": -22, "log10_of_the_prefactor_of_exp(−ΔH/RT)_per_s": 2.8}}}, "species": [{"species": "Al(NMe2)3", "name": "tris(dimethylamido)aluminium", "formula": "C6H18AlN3", "spin": "singlet", "starts_relaxed": {"by the learned potential": 32, "by DFT, until clearly higher": 1}, "in_PBE0-D3(BJ)": {"bonds_to_the_centre": [{"ligand": "NMe2", "count": 3, "distances_Å": {"Al–N": 1.777}, "bond_order": 0.85, "relaxed_force_constant_N_per_m": 375, "ligand's_intrinsic_charge_e": -0.4}], "angles_degrees": {"N–Al–N": [120]}, "centre's_charge_e": {"intrinsic": 1.19, "Bader": 2.43}, "dipole_moment_D": 0.0, "highest_filled_level_eV": -5.92, "orbital_gap_eV": 5.6, "zero_point_energy_kJ_per_mol": 648.9, "entropy_at_298_K_J_per_mol_K": 486, "strongest_harmonic_infrared_bands_[cm⁻¹,km/mol]": [[1029, 400], [1231, 190], [1321, 187], [2967, 694], [2996, 330]], "atoms_Å": "Al 0.000 0.000 0.000; C 1.503 2.391 -0.331; N 0.896 1.431 0.555; C 1.099 1.763 1.941; H 1.321 2.129 -1.375; H 1.102 3.402 -0.168; H 2.592 2.452 -0.187; H 2.169 1.818 2.192; H 0.647 1.013 2.593; H 0.659 2.738 2.199; C -1.662 -2.085 0.988; N -1.279 -0.697 1.018; C -2.052 0.061 1.967; H -1.052 -2.644 0.276; H -2.716 -2.215 0.698; H -1.541 -2.561 1.972; H -1.926 -0.313 2.994; H -1.758 1.113 1.960; H -3.127 0.018 1.740; C -0.565 -1.472 -2.366; N 0.383 -0.734 -1.573; C 1.678 -0.660 -2.200; H -0.244 -2.512 -2.528; H -0.702 -1.020 -3.359; H -1.543 -1.499 -1.881; H 2.385 -0.112 -1.574; H 2.099 -1.660 -2.377; H 1.634 -0.153 -3.176"}}, {"species": "NH3", "name": "ammonia", "formula": "H3N", "smiles": "N", "spin": "singlet"}, {"species": "Al(NH2)(NMe2)2", "name": "amidobis(dimethylamido)aluminium", "formula": "C4H14AlN3", "spin": "singlet", "starts_relaxed": {"by the learned potential": 32, "by DFT, until clearly higher": 1}, "in_PBE0-D3(BJ)": {"bonds_to_the_centre": [{"ligand": "NH2", "count": 1, "distances_Å": {"Al–N": 1.772}, "bond_order": 0.9, "relaxed_force_constant_N_per_m": 382, "ligand's_intrinsic_charge_e": -0.42}, {"ligand": "NMe2", "count": 2, "distances_Å": {"Al–N": 1.776}, "bond_order": 0.84, "relaxed_force_constant_N_per_m": 377, "ligand's_intrinsic_charge_e": -0.41}], "angles_degrees": {"N–Al–N": [119, 121]}, "centre's_charge_e": {"intrinsic": 1.23, "Bader": 2.44}, "dipole_moment_D": 0.39, "highest_filled_level_eV": -5.87, "orbital_gap_eV": 5.47, "zero_point_energy_kJ_per_mol": 499.7, "entropy_at_298_K_J_per_mol_K": 445, "strongest_harmonic_infrared_bands_[cm⁻¹,km/mol]": [[1031, 273], [1229, 156], [1321, 130], [2968, 455], [2996, 226]], "atoms_Å": "Al 0.000 0.000 0.000; N -1.048 0.384 -1.376; H -1.992 0.059 -1.491; H -0.788 0.960 -2.159; C -2.104 -0.423 1.850; N -0.722 -0.627 1.497; C -0.026 -1.426 2.471; H -2.611 0.194 1.105; H -2.204 0.085 2.820; H -2.652 -1.374 1.928; H -0.507 -2.406 2.608; H 1.005 -1.610 2.164; H 0.001 -0.942 3.458; C 2.646 0.463 0.968; N 1.753 0.248 -0.142; C 2.440 0.298 -1.407; H 3.167 1.428 0.885; H 2.101 0.468 1.914; H 3.420 -0.315 1.031; H 2.920 1.274 -1.575; H 1.749 0.121 -2.234; H 3.231 -0.464 -1.471"}}, {"species": "HNMe2", "name": "dimethylamine", "formula": "C2H7N", "smiles": "CNC", "spin": "singlet"}], "run_times": ["search over shapes, conformers and spins, with the learned potential OrbMol-v2, 4 runs (4 to 28 atoms): 11 to 255 s each on 4 vCPUs (AMD EPYC).", "PBE0-D3(BJ) relaxations and vibrations, in the DFT code (28 atoms): 111 s on 16 vCPUs (AMD EPYC).", "single points in four functionals, with PBE0's charges and bond orders, in the DFT code, 2 runs (28 to 32 atoms): 92 to 132 s each on 16 vCPUs (AMD EPYC).", "PBE0-D3(BJ) relaxations and vibrations, in the DFT code, 2 runs (4 to 10 atoms): 7 to 17 s each on 4 vCPUs (AMD EPYC).", "single points in four functionals, with PBE0's charges and bond orders, in the DFT code, 2 runs (4 to 10 atoms): 15 to 28 s each on 4 vCPUs (AMD EPYC).", "PBE0-D3(BJ) relaxations and vibrations, in the DFT code (22 atoms): 115 s on 8 vCPUs (AMD EPYC).", "single points in four functionals, with PBE0's charges and bond orders, in the DFT code (22 atoms): 87 s on 8 vCPUs (AMD EPYC).", "CCSD(T) in a triple-zeta basis, and MP2 in a quadruple-zeta one, in the DFT code, 2 runs (28 to 32 atoms): 30 to 46 s each on one H200.", "CCSD(T) in a triple-zeta basis, and MP2 in a quadruple-zeta one, in the DFT code (4 atoms): 3 s on 4 vCPUs (AMD EPYC).", "CCSD(T) in a triple-zeta basis, and MP2 in a quadruple-zeta one, in the DFT code (22 atoms): 272 s on 32 vCPUs (AMD EPYC).", "CCSD(T) in a triple-zeta basis, and MP2 in a quadruple-zeta one, in the DFT code (10 atoms): 11 s on 8 vCPUs (AMD EPYC).", "search for the saddle point, with the learned potential OrbMol-v2 (32 atoms): 1,035 s on 4 vCPUs (AMD EPYC).", "PBE0-D3(BJ) saddle search and vibrations, in the DFT code (32 atoms): 154 s on 16 vCPUs (AMD EPYC)."]}